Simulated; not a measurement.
{"formula": "HfRh", "space_group": "Pm-3m", "property": "surface energy and work function", "of": {"face": "(1 0 0)", "terminations": ["Rh, with Hf at 1.63 Å beneath it as cut", "Hf, with Rh at 1.63 Å beneath it as cut"]}, "method": {"name": "r²SCAN on a slab", "program": "dft", "known_error": "In our r²SCAN tests, work functions were 0.2 eV too low on average and up to 0.7 (37 faces of 16 crystals), and five elements' mean surface energies within 21% of measurement; compounds' are untested."}, "notes": ["The surface stress is rough: in our test on one face of a metal, it went from 0.8 to 1.9 N/m with the mesh and the thickness.", "The cut breaks 37.8 Hf–Rh (2.82 Å), 9.4 Hf–Hf (3.25 Å) and 9.4 Rh–Rh (3.25 Å) bonds per nm², for the two new faces together.", "The slab's two sides differ, so its energy and stress are their means, and any pair of numbers is in the order of the terminations.", "The slab is bare and stoichiometric. A learned potential (PET-OMat) chose its cut and starting positions, from which r²SCAN relaxed it, with its middle held. A reconstruction may have been missed, and no other thickness was tried.", "The values leave out spin–orbit coupling.", "The remaining notes are on the crystal's structure and ground state.", "A real form can lie above another if it is made at high pressure or temperature. DFT can also misrank two forms, as r²SCAN puts rutile above anatase, and hcp Co above bcc."], "structure": {"cell": {"a": 3.254}, "sites": [["Hf", "1a", 0, 0, 0], ["Rh", "1b", 0.5, 0.5, 0.5]], "relaxed_in": "r²SCAN", "starting_structure": "a measured one from the Crystallography Open Database", "slab": {"atoms": 10, "thickness_A": 16.3, "surface_cell": {"a": 3.25, "b": 3.25, "gamma": 90.0}}}, "values": {"mean_surface_energy_J_per_m2": 2.33, "work_function_eV": [4.45, 4.33], "mean_tensile_surface_stress_averaged_over_directions_N_per_m": 1.0, "outer_atoms_move_out_from_slab_middle_A": [{"Rh": -0.28}, {"Hf": -0.11}]}, "ground_state": {"method": "r²SCAN", "program": "dft", "energy_above_hull_meV_per_atom": 71, "magnetic_order": "none"}, "notes_on_the_results": {"notes": ["Another cut of this face gives 2.07 J/m².", "The remaining notes are on the crystal's structure and ground state.", "The crystal lies 71 meV per atom above another structure of this formula, one built by analogy with a form of ZrRh, in space group Cmcm."]}, "run_times": {"this_property": ["The learned potential PET-OMat, first guess at the structure, which DFT may not use (2 atoms): 7 s on 4 vCPUs (Intel Xeon).", "The learned potential PET-OMat, screening and relaxations of candidate slabs, 3 runs (at most 112 atoms): from 27 s (1 face) to 79 s (7 faces) on 16 vCPUs, summing to 2.2 min.", "r²SCAN relaxation in a fixed cell (14 atoms, 96 k-points, cell with vacuum, 4 steps): 36 s on 4 vCPUs (AMD EPYC 9R45).", "r²SCAN relaxation in a fixed cell, 5 runs (cell with vacuum): from 10 s (10 atoms, 144 k-points, 4 steps) to 54 s (32 atoms, 40 k-points, 5 steps) on 16 vCPUs (AMD EPYC), summing to 2.5 min.", "r²SCAN single point, 8 runs: from 16 s (2 atoms, 5,780 k-points) to 90 s (4 atoms, 2,940 k-points) on 4 vCPUs (Intel Xeon), summing to 7.5 min.", "r²SCAN single point, 3 runs (cell with vacuum): from 15 s (20 atoms, 144 k-points) to 1.8 min (32 atoms, 84 k-points) on 16 vCPUs, summing to 2.8 min.", "Together these used 2.5 vCPU-hours.", "These runs were for 6 cuts of its faces together."]}}